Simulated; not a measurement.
{"formula": "Tb3Fe5O12", "space_group": "Ia-3d", "property": "the elastic constants, and the bulk, shear and Young's moduli", "method": {"name": "small strains, starting from the crystal as relaxed in r²SCAN+U (U = 2.5 eV on Fe)", "program": "our DFT code", "run_in": "r²SCAN+U", "as_run": ["Our DFT code strained the relaxed crystal, in r²SCAN+U."], "in_general": "The cell is strained slightly along each independent direction, its atoms are relaxed, and the elastic constants are read from the stresses, in the ground state's own method and magnetic order. The moduli are Hill's means for a dense polycrystal at 0 K. They say how a perfect crystal gives at first, and nothing of when it yields or breaks. Our DFT code, VASP or ABINIT gives the forces and stresses, and our own scripts fit the constants to them. Outside our DFT code they also relax the atoms, and they correct VASP's stress for its cutoff.", "caveats": ["Our PAW files hold the 4f electrons of Tb in the core, as those of a trivalent ion, so its 4f moments and levels are left out unless a method treats that shell by name."]}, "notes": ["Our DFT code strained the relaxed crystal, in r²SCAN+U."], "structure": {"cell": {"a": 12.414}, "sites": [["Tb", "24c", 0.125, 0, 0.25], ["Fe", "16a", 0, 0, 0], ["Fe", "24d", 0.375, 0, 0.25], ["O", "96h", 0.0272, 0.0567, 0.6505]], "relaxed_in": "r²SCAN+U (U = 2.5 eV on Fe)", "starting_structure": "a measured one from the Crystallography Open Database"}, "values": {"bulk_modulus_in_GPa": 168, "shear_modulus_in_GPa": 77, "Young's_modulus_in_GPa": 201}, "notes_on_the_results": {"notes": ["Elastic constants in GPa (atoms relaxed under strains of about 1%): C₁₁ = 274, C₁₂ = 115, C₄₄ = 76.1.", "A polycrystal, by Hill's mean: bulk modulus 168 GPa, shear modulus 77.4 GPa, Young's modulus 201 GPa, Poisson's ratio 0.30."]}, "run_times": {"this_calculation": ["Our DFT code, r²SCAN+U relaxation in a fixed cell for the elastic constants, 3 runs (80 atoms, 3×3×3 k-mesh, spin-polarised): from 26 s (1 step) to 7.2 min (4 steps) on 16 vCPUs, summing to 15 min."]}}